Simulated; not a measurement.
{"formula": "MgSc2SnO6", "space_group": "R3", "property": "refractive index and optical absorption", "method": {"name": "r²SCAN by independent particles, moved to HSE06's gap, without excitons, local fields, phonons or spin–orbit coupling", "program": "dft", "known_error": "In our tests on 54 crystals with direct gaps over 1.2 eV, it missed the refractive index measured below the gap by 3% on average, while Abbe numbers were about a quarter too high, and absorption near the edge was often only half the measured."}, "notes": ["The remaining notes are on the crystal's structure and ground state.", "The gap in r²SCAN is typically 20 to 30% too narrow, by our tests."], "values": {"refractive_index_at_long_wavelengths": 1.93, "electronic_permittivity": 3.73, "refractive_index_at_589_nm": 1.97, "refractive_index_at_589_nm_by_polarisation": {"across c": 1.98, "along c": 1.93}, "birefringence_at_long_wavelengths": 0.047, "birefringence_at_589_nm": 0.05, "abbe_number": 41, "onset_of_direct_absorption_at_1_per_μm_eV": 5.59, "onset_above_band_gap_eV": 0.02, "onset_of_direct_absorption_at_10_per_μm_eV": 6.13, "direct_absorption_at_589_nm_per_μm": 0, "efficiency_of_an_ideal_solar_cell_0.5_μm_thick_by_direct_absorption_percent": 0.0}, "structure": {"cell": {"a": 5.295, "c": 14.203}, "sites": [["Mg", "3a", 0, 0, 0], ["Sc", "3a", 0, 0, 0.2128], ["Sc", "3a", 0, 0, 0.7119], ["Sn", "3a", 0, 0, 0.5037], ["O", "9b", 0.0024, 0.704, 0.6043], ["O", "9b", 0.009, 0.3074, 0.1055]], "relaxed_in": "r²SCAN", "starting_structure": "a calculated one from the Alexandria database"}, "ground_state": {"method": "r²SCAN", "program": "dft", "energy_above_hull_meV_per_atom": 41, "magnetic_order": "none"}, "notes_on_the_results": {"notes": ["Every transition is moved up by 1.02 eV, which makes the least direct gap 5.58 eV, as in HSE06. That is also its band gap.", "The transition across r²SCAN's least direct gap, at Γ, is allowed: its Kane energy 2|p|²/m is 3.31 eV, as a mean over polarisations (5.0 across c and 0.00 along c). That is summed over the 2 transitions within about 0.03 eV of the lowest. Another strong transition lies only 0.09 eV higher, and isn't counted.", "The polarisations' onsets lie close together: their spread, from where one reaches 1 per μm to where all do, is 0.07 eV.", "Up to 13 eV, the mean ε₂, smoothed, has peaks of 6.1 at 7.6 eV and 6.5 at 9.8 eV.", "The onsets share the error of HSE06's gap. In our tests on crystals other than halides to which it gave 4 to 6 eV, HSE06 missed 14 measured band gaps by 0.4 eV on average, nearly always too narrow, and 28 edges of absorption by as much, either way."]}, "run_times": {"this_property": ["HSE06 single point with band energies (10 atoms, 4×4×4 k-mesh, bands at 2 k-points): 17 s on 16 vCPUs (AMD EPYC).", "r²SCAN single point with independent-particle optics, 2 runs (10 atoms, 162 k-points): 15 s (1 k-point for the optics, 28 empty bands) and 5.7 min (38 empty bands) on 4 vCPUs (AMD EPYC).", "Together these used 28 vCPU-minutes."]}}